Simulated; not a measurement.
{"formula": "InP", "space_group": "F-43m", "property": "point defect", "of": {"defect": "Cu on In's site"}, "method": {"name": "DD-RSH-CAM supercell at one k-point, with the atoms relaxed from where r²SCAN+rVV10 left them after a search in PBEsol, and corrected for its size, with r²SCAN+rVV10's changes of energy in a larger supercell of 128 atoms", "program": "VASP 6.6.1, with our DFT code for the band gap and the permittivities, and pydefect 0.10.1 for the correction", "known_error": "Only four levels of V to Ni in semiconductors were checked, which were 0.5 eV from measured ones on average and up to 1.2; those tests had no larger supercell and no relaxation in the hybrid. This method failed a later check on 3d metals on a host atom's site, though it would have passed without the cases in Ge. It missed 4 of 13 measured levels, and we allowed at most a fifth. With each missed one put at a band edge, it was off by 27% of the gap on average, and a guess of mid-gap by 28%. That leaves out 32 more, which it hadn't settled or hadn't been run for. Of the 8 in hosts other than Ge it missed 1, and was off by 19%, against that guess's 23%."}, "notes": ["Charges from 0 to −4 were calculated, in a supercell of 54 atoms whose images lie 12.5 Å apart. There, at one mean-value k-point, away from Γ, VASP relaxed 16 defect structures with PBEsol, and then, with r²SCAN+rVV10, the best at each charge that the defect held. A relaxation stops, often at its first step in the second functional, once it is predicted to gain under 4 meV more in the first or 8 meV in the second, and that gain is counted. One that runs out of steps may have up to 50 meV left. The size correction (after Kumagai and Oba) uses a static permittivity of 12.5.", "Each charge's spin was chosen at a k-point that splits degenerate levels, and in PBEsol unless another came close there, so a higher one may be the true one. Only the nearest neighbours are listed, so longer bonds may be left out."], "caution": "Some of these results are doubtful; see the notes after them.", "structure": {"cell": {"a": 5.886}, "sites": [["In", "4a", 0, 0, 0], ["P", "4c", 0.25, 0.25, 0.25]], "relaxed_in": "r²SCAN+rVV10", "starting_structure": "a measured one from the Crystallography Open Database"}, "values": {"host_band_gap_eV": 1.46, "stable_charges": [0, -1, -2], "further_charges_may_be_stable": true, "transition_levels": [{"charges": "0/-1", "above_valence_band_eV": null, "below_conduction_band_eV": null}, {"charges": "-1/-2", "above_valence_band_eV": 1.23, "below_conduction_band_eV": 0.23}], "capture_of_a_carrier": {"charge_before": -2, "captures": "hole", "zero_phonon_line_eV": 1.23, "relaxation_energy_eV": 0.19, "mean_phonon_energy_meV": 25, "huang_rhys_factor": 7.4, "classical_barrier_to_nonradiative_capture_eV": 1.45, "emission_peak_if_radiative_eV": 1.04, "emission_width_at_300_K_eV": 0.24}}, "ground_state": {"method": "r²SCAN+rVV10", "program": "our DFT code", "energy_above_hull_meV_per_atom": 0, "magnetic_order": "none"}, "notes_on_the_results": {"notes": ["VASP then relaxed the perfect cell and three of the defect's structures in DD-RSH-CAM, on the same lattice but without dispersion forces. The perfect cell's atoms hardly moved. The valence-band top is the perfect cell's highest level, moved by r²SCAN's step from its k-point to the true top, and the gap of 1.5 eV is DD-RSH-CAM's by our DFT code. DD-RSH-CAM's share of exact exchange falls from 100% at short range to 10% at long range, which is the inverse of the crystal's electronic permittivity, and is half way between at 0.4 Å.", "With r²SCAN+rVV10, VASP also relaxed the states that are stable or nearly so in a larger supercell, of 128 atoms whose images lie 16.6 Å apart, and corrected them likewise. That changed their energies by +0.01 eV at 0, +0.07 eV at −1 and −0.01 eV at −2. DD-RSH-CAM wasn't run in that cell, and its energies at those charges are given the same changes.", "As the Fermi level rises through the gap, the defect's charge goes from 0 to −1, then −2. (0/−1) isn't settled: at a charge of 0, a further hole may well be held like the one before it, but this method can't show by how much. (−1/−2) lies 1.23 eV above the valence-band top and 0.23 eV below the conduction-band bottom. It isn't known whether the defect can turn positive.", "Counting from the valence-band top, the study from r²SCAN+rVV10's energies, in HSE06's gap of 1.4 eV, has (0/−1) at 0.16 eV; (−1/−2) at 0.84 eV. That puts (0/−1) 1.26 eV and (−1/−2) 0.58 eV below HSE06's conduction-band bottom.", "At a charge of −2, it has 4 P at 2.36 Å, where In had 4 P at 2.55 Å. At a charge of −1, with one unpaired electron and 90% of the atoms' spin on one Cu, it has 4 P at 2.40 to 2.43 Å, where In had 4 P at 2.55 Å.", "In DD-RSH-CAM some of the charge is in a band at a charge of 0, so that state is left out.", "The defect's own relaxation in DD-RSH-CAM gained 0.22 eV at −1 and 0.06 eV at −2.", "At a charge of −2 the defect can capture a hole from the valence-band top, which frees 1.23 eV. The atoms then move, by 1.9 amu^½ Å in mass-weighted distance, and give 0.19 eV to phonons, so the emission peaks at 1.04 eV. Of that relaxation, 0.05 eV is the correction for the cell's size, mostly for the ions' polarisation beyond it. The motion and its forces are only those within the cell. By the forces that set off that motion, the phonons' mean energy is 25 meV, and so the Huang–Rhys factor is 7.4. That makes the band 0.16 eV wide at half its height in the cold, and 0.24 eV at 300 K. The two states' parabolas cross 1.4 eV up, which is the classical barrier to capture without light. Any error in DD-RSH-CAM's gap passes into these energies. Stiff modes rule the phonons' mean energy, so the Huang–Rhys factor is a lower bound. This isn't the light of a transition within Cu's own d or f shells, which wasn't calculated. This hybrid's light wasn't checked against measurement.", "Where Cu has a partly filled d or f shell, its levels are less sure, since its starting structures and spins come from semilocal functionals, and a hybrid too can misplace such a shell. That near the conduction-band bottom, and at so high a charge, (−1/−2) may not lie in the gap at all, given the error of the correction for the cell's size.", "These further numbers aren't settled. A state at a charge of 0 isn't counted, since some of the charge is in a band. If it is counted, then by DD-RSH-CAM's own states, at 0, −1 and −2, (0/−1) lies 0.32 eV above the valence-band top. The energy of so spread a hole depends on the cell. At its one k-point, the perfect crystal's highest filled level lies 0.09 eV below the valence-band top, and the hole gains up to 0.17 eV by exchange with itself.", "In r²SCAN another spin lay about as low at a charge of 0. The hybrid may not have been run with that spin, so such a charge may be more stable than it seems here.", "The functionals r²SCAN+rVV10, HSE06 and DD-RSH-CAM agree that this defect can turn negative (an acceptor level), and that it is stable at a charge of 0, −1 and −2. A level counts here however deep it is, and needn't dope the crystal. Further charges may be stable in each. The one level that can be compared is (−1/−2): r²SCAN+rVV10, HSE06 and DD-RSH-CAM put it 59%, 54% and 84% of the way up their gaps, and differ by 30% of the gap. Levels that aren't settled in HSE06 or DD-RSH-CAM are left out of this comparison, and the functionals may differ more on those. These results aren't independent: each hybrid starts from r²SCAN+rVV10's structures and spins and tries no other charge, and r²SCAN+rVV10 takes HSE06's band edges.", "Across a series of dopants on In's site in this crystal, r²SCAN+rVV10, HSE06 and DD-RSH-CAM mostly agree on the trend of the levels that all three give as values. Among 12 dopants, 31 pairs of those levels have the same charges and lie at least 5% of the gap apart in some functional, and all three put 28 of these pairs in the same order. That leaves out any level that one of them doesn't settle, on which they may agree less. On whether a dopant can turn positive, negative, both or neither anywhere in the gap, they agree for 19 of the 21 whose stable charges all three give.", "The remaining notes are on the crystal's structure and ground state.", "At its size, the gap in r²SCAN+rVV10 is typically 20 to 40% too narrow, by our tests, and can be under half the real one."]}, "run_times": {"this_property": ["Our DFT code, r²SCAN DFPT permittivity and Born charges with their ground state (2 atoms, 432 k-points, 2,000-point k-mesh for the density and further k-points of its own for the field's response): 9 s on 4 vCPUs (Intel Xeon).", "Our DFT code, RPA@r²SCAN dielectric matrix at one q-point with its ground state (2 atoms, 2×2×2 k-mesh, 458 empty bands, 150 eV screening cutoff): 2 s on 4 vCPUs (AMD EPYC).", "Our DFT code, DD-RSH-CAM single point (2 atoms, 7×7×7 k-mesh): 8 s on 16 vCPUs (AMD EPYC).", "Our DFT code, DD-RSH-CAM's screened stand-in single point with band energies (2 atoms, 7×7×7 k-mesh, bands at 2 k-points): 17 s on 16 vCPUs (AMD EPYC).", "Our DFT code, r²SCAN single point, 2 runs (2 atoms): 2 s (6×6×6 k-mesh) and 3 s (9×9×9 k-mesh) on 4 vCPUs (Intel Xeon).", "Our DFT code, r²SCAN single point with band energies, 3 runs (2 atoms): from 4 s (7×7×7 k-mesh, bands at 4 k-points) to 7 s (6×6×6 k-mesh, bands at 45 k-points) on 4 vCPUs, summing to 17 s.", "Our DFT code, HSE06 single point with band energies (2 atoms, 7×7×7 k-mesh, bands at 2 k-points): 11 s on 16 vCPUs (AMD EPYC).", "Our DFT code, r²SCAN DFPT Γ-point phonons, permittivity and Born charges with their ground state (2 atoms, 432 k-points, 2,000-point k-mesh for the density and further k-points of its own for the field's response): 14 s on 4 vCPUs (AMD EPYC).", "pydefect, finite-size charge corrections, 22 runs: 2 to 3 s each on 4 vCPUs (AMD EPYC), summing to 56 s.", "Its runs, timed or not, include those on the perfect crystal, and the semilocal search for the defect's structures."]}}